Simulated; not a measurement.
{"formula": "Ti2Ni21B6", "space_group": "Fm-3m", "property": "electron–phonon coupling and superconductivity", "method": {"name": "An attempt at harmonic phonons and their coupling to the electrons by linear response in r²SCAN, without spin–orbit coupling, and then at the isotropic Eliashberg equations, with an assumed μ* of 0.13, the conventional value (arXiv:cond-mat/9604124), which we take at the phonons' root mean square energy", "program": "dft", "known_error": "In our tests on 39 superconductors it gave 0.3 to 5.5 times the measured transition temperature, and typically 1.3 times, on 20 its λ was typically 1.5 times the value inferred from experiment, and a few metals that hardly superconduct, or don't, got transitions of up to 12 K."}, "notes": ["The DFT code relaxed the crystal again in r²SCAN, where its volume is the same. Linear response gave its harmonic phonons and their coupling to the electrons, on a mesh that stands for a supercell 15 Å wide. The electrons' smearing of 0.4 eV, with which the phonons were calculated, can hide a weak charge-density wave. For the sums over the Fermi surface, the phonons and their coupling were interpolated onto a much denser mesh."], "caution": "Some of these results are doubtful; see the notes after them.", "values": {"electron_phonon_coupling_lambda": null, "superconducting_temperature_K": null}, "structure": {"cell": {"a": 10.386}, "sites": [["Ti", "8c", 0.25, 0.25, 0.25], ["Ni", "4a", 0, 0, 0], ["Ni", "32f", 0.3829, 0.3829, 0.3829], ["Ni", "48h", 0, 0.1698, 0.1698], ["B", "24e", 0.2696, 0, 0]], "relaxed_in": "r²SCAN", "starting_structure": "a calculated one from the Materials Project"}, "ground_state": {"method": "r²SCAN", "program": "dft", "energy_above_hull_meV_per_atom": 0, "magnetic_order": "ferromagnetic", "kind_of_order_is_decided_in_this_method": false}, "notes_on_the_results": {"notes": ["No value is given. The ground state has moments, which a run in PBEsol didn't keep, and this calculation is of the crystal without them.", "The run's numbers follow all the same. They may be far off.", "Coupling: λ = 0.25, with 0.72 states per eV per atom at r²SCAN's Fermi level. The density of states is averaged over much less than 0.1 eV, and a mean over that range differs from it. The phonons that couple have a logarithmic mean of 25.3 meV and a root mean square of 32.5 meV, so λ⟨ω²⟩ = 263 meV². That product goes inversely as the mass of the atoms that move, so it weighs light atoms most, and compares the strength of scattering only between crystals of like masses. The highest phonon is 72.3 meV.", "Phonons under 24.1 meV give half of λ. By wavevector, the 49% of the zone that couples most strongly gives half. The three lowest of the 87 branches give 5%. By the atoms that move, Ti gives 0.02, Ni gives 0.20 and B gives 0.03.", "Transition: the isotropic Eliashberg equations give none down to 0.1 K with an assumed repulsion of μ* = 0.13, or even 0.10.", "The coupling makes the electrons 1 + λ = 1.25 times as heavy, and with that their heat capacity over the temperature is γ = 61.83 mJ/(mol K²) per formula unit. The bands alone give a plasma energy of E = 3.3 eV and a Fermi speed of v = 0.23 × 10⁶ m/s, in the mean over directions. With no isotropic transition, no gap, penetration depth or coherence length is given.", "With an eighth of the points on the mesh for the Fermi surface, λ comes out within 1%. The full mesh's density of states is within 3% of the converged one. The phonons' own mesh wasn't refined.", "The remaining notes are on the crystal's structure and ground state.", "The magnetic order is undecided, since the lowest states are too close to rank with confidence. DFT often gives a metal weak moments that the real one lacks, so this one's may not be real."]}, "run_times": {"this_property": ["r²SCAN single point (29 atoms, 3×3×3 k-mesh): 5 s on 4 vCPUs (Intel Xeon).", "r²SCAN single point (29 atoms, 7×7×7 k-mesh): 11 s on 16 vCPUs (AMD EPYC).", "r²SCAN relaxation (29 atoms, 5×5×5 k-mesh, 3 steps): 7 s on 16 vCPUs (AMD EPYC).", "r²SCAN DFPT electron–phonon coupling with its ground state, Boltzmann resistivity and Eliashberg equations (29 atoms, 4×4×4 k-mesh, 2×2×2 q-mesh, 12×12×12 fine k- and q-mesh): 45 min on 60 vCPUs (Intel Xeon).", "Together these used 45 vCPU-hours."]}}